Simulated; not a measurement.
{"formula": "NaBiSeS", "space_group": "R3m", "property": "relaxed structure and formation energy", "method": {"name": "r²SCAN+rVV10", "program": "dft"}, "notes": ["A learned potential took the relaxation's first steps, and DFT finished it. No distortion of lower symmetry was looked for, except any that an order of spins or orbitals brings, so the crystal may be unstable against one.", "The values with spin–orbit coupling rest on a further run, with no atom moved. All the others leave it out. In our tests on four compounds of Pb, formation energies lay 0.12 eV per atom below measured enthalpies on average without the coupling, and 0.03 below with it.", "The hull is built from a list of measured and predicted phases of these elements, in the same method. Most of those were relaxed by a learned potential and then loosely by DFT, which in a few left the potential's cell as it was.", "Without spin–orbit coupling, which lowers free atoms of Tl, Pb, Bi and Po, the cohesive energy is too high.", "The formation energy is relative to bcc Na, rhombohedral Bi, trigonal Se and orthorhombic S₈.", "Our list of phases has no other structure of this formula, so none was compared.", "Without spin–orbit coupling, the gap in r²SCAN+rVV10 of a compound of Pb, Bi or Po can be far wider than the real one, as it is in PbTe and Bi₂Te₃.", "With spin–orbit coupling a gap in r²SCAN+rVV10 is usually too narrow, so it needn't be nearer the real one than the gap without."], "values": {"formation_energy_eV_per_atom": -0.873, "energy_above_hull_meV_per_atom": 3, "cohesive_energy_eV_per_atom": 3.24, "band_gap_eV": 1.65, "gap_is_direct": false, "least_direct_gap_eV": 1.77, "density_g_per_cm3": 5.72, "volume_Å3_per_atom": 24.91, "magnetic_order": "none", "formation_energy_with_spin_orbit_eV_per_atom": -0.791, "band_gap_with_spin_orbit_eV": 1.03, "least_direct_gap_with_spin_orbit_eV": 1.15, "dimensions_of_bonding": 3, "is_polar": true, "nearest_neighbours_Å": {"Bi–S": 2.85, "Na–S": 2.9, "Bi–Se": 2.92}, "neighbours": {"Na": "3 S at 2.90 Å and 3 Se at 3.01 Å [NaS₃Se₃ octahedron, angles 86 to 92°]", "Bi": "3 S at 2.85 Å and 3 Se at 2.92 Å [BiS₃Se₃ octahedron]", "Se": "3 Bi at 2.92 Å and 3 Na at 3.01 Å", "S": "3 Bi at 2.85 Å and 3 Na at 2.90 Å"}, "lowest_mixture_of_other_formulas": [{"formula": "NaBiS2", "space_group": "R-3m", "share_of_atoms": 0.5, "formation_energy_eV_per_atom": -0.894, "structure_is_from": "the Materials Project"}, {"formula": "NaBiSe2", "space_group": "R-3m", "share_of_atoms": 0.5, "formation_energy_eV_per_atom": -0.859, "structure_is_from": "the Materials Project"}], "energy_above_that_mixture_meV_per_atom": 3}, "structure": {"cell": {"a": 4.1, "c": 20.529}, "sites": [["Na", "3a", 0, 0, 0], ["Bi", "3a", 0, 0, 0.4922], ["Se", "3a", 0, 0, 0.2425], ["S", "3a", 0, 0, 0.7479]], "relaxed_in": "r²SCAN+rVV10", "before_relaxation": {"source": "a calculated one from the Open Quantum Materials Database", "space_group": "R3m", "cell": {"a": 4.142, "c": 20.833}, "sites": [["Na", "3a", 0, 0, 0], ["Bi", "3a", 0, 0, 0.493], ["Se", "3a", 0, 0, 0.2429], ["S", "3a", 0, 0, 0.7498]]}}, "notes_on_the_results": {"notes": ["Through its 3 Se and 3 S, Na shares edges with 6 Na and 6 Bi, and corners with 6 Bi. Through its 3 Se and 3 S, Bi shares edges with 6 Na and 6 Bi, and corners with 6 Na.", "No moments survive from a start with parallel spins.", "The band gap is indirect, from a point near k = (0.08, 0.04, 1.5) to the zone-boundary point k = (0, 0, 1.5). At their nearest, the two edges' k-points lie 0.20 Å⁻¹ apart. The least direct gap lies at the zone-boundary point k = (0, 0, 1.5). Here k is in the reciprocal axes of the conventional cell."], "on_the_method": {"known_error": "On compounds with a large volume per atom in our tests, it missed measured formation enthalpies by 0.06 eV per atom and volumes by 1.7% on average. Its competing phases and elements may have used any of our builds. Put on one zero, their energies agreed within 0.13 meV per atom in nine of ten, but about one magnetic run in fifty ended in another state."}}, "run_times": {"relaxation_and_ground_state": ["The learned potential PET-MAD, first guess at the structure, which DFT may not use (4 atoms): 13 s on 4 vCPUs (AMD EPYC).", "r²SCAN+rVV10 single point, 3 runs (4 atoms): from 6 s (64 k-points) to 12 s (400 k-points) on 4 vCPUs (Intel Xeon), summing to 28 s.", "r²SCAN+rVV10 relaxation (4 atoms, 108 k-points, 6 steps): 13 s on 4 vCPUs (Intel Xeon).", "r²SCAN+rVV10 single point with band energies, 4 runs (4 atoms, 108 k-points): from 8 s (bands at 30 k-points) to 11 s (bands at 68 k-points) on 4 vCPUs (Intel Xeon), summing to 36 s.", "r²SCAN+rVV10+SOC single point with band energies (4 atoms, 64 k-points, bands at 11 k-points): 13 s on 4 vCPUs (Intel Xeon).", "r²SCAN+rVV10+SOC single point with band energies (4 atoms, 64 k-points, with a search for the band edges over many further k-points): 5 s on 16 vCPUs (Intel Xeon).", "Together these used 8.2 vCPU-minutes."]}}